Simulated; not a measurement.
{"material": "amorphous HfSiO₄", "defect": "C in place of Si", "method": "These results are calculated by density functional theory, in the hybrid HSE06 unless a key names another functional. The film is modelled by 6 periodic cells, with no surface, which were chosen from 8 for a low energy, a wide gap and few dangling bonds. First the learned potential PET-MAD-S 1.6 quenched them from the melt at about 70 K/ps, with springs to keep hot anions from pairing. r²SCAN then aged each by keeping whichever of over 100 local disturbances lowered it, and r²SCAN+rVV10 relaxed it to zero stress. Plain r²SCAN then relaxed its atoms once more. Each site is a random Si atom of a cell. The film only relaxes about the defect, and isn't melted or annealed with it, so an impurity that was there during growth may be bonded otherwise. Our plane-wave PAW DFT code relaxed each charge at fixed volume and spin, first in r²SCAN (500 eV) from distorted starts and from the neighbouring charges' structures, and then in HSE06 (450 eV) from the best of those, at Γ. Spin–orbit coupling and zero-point motion are left out. Charged cells have Kumagai and Oba's correction, and vertical levels that of Gake et al., both in our own code, with the film's dielectric constants from perturbation theory in r²SCAN, at Γ in one to three of its cells.", "known_error": "In our tests, mostly on vacancies, H and main-group guests in oxides and nitrides, a site's thermodynamic level in HSE06 moved by 0.05 eV in VASP at the same structures (root mean square), by 0.2 in a cell four times as large, and by 0.2 with 60% more starts, which moved a mean of six sites by 0.1. Most hardly moved, and a few by 1 eV or more. Those starts moved HSE06's vertical levels by 0.4 eV, and formation energies in both HSE06 and r²SCAN by 0.2, apart from two sites in Si₃N₄. Where we compared them, HSE06's gaps of such cells lay from about 1.5 eV under measured ones (SiO₂ and AlN) to about 1 over (Nb₂O₅), so whether a level near an edge is in a real film's gap isn't settled.", "check_against_measurements": "In HSE06, eleven vertical levels in amorphous oxides were 0.9 eV from measured absorption, photoemission and detrapping energies (root mean square), which misses our bar of 0.6, though an absorption also has the attraction that these leave out. The error in a change was 1.2 eV, against 2.1 for predicting none. HSE06's thermodynamic levels in two silicate glasses failed against redox potentials in melts: under 80% of pairs were in order, and changes were worse than predicting none. A melt compensates each charge and these cells don't, and the errors follow the defect's charge, by about 1 eV for each unit.", "definitions": "A level is the Fermi level at which two relaxed charges are equal in energy, whatever barrier lies between them. A vertical level keeps the atoms of its first charge, and has no attraction between electron and hole. Each method's edges are its own highest filled and lowest empty levels of the same cell with nothing added. They can be tail states, and they and the film's own traps can lie on the miscoordinated atoms that a fast quench leaves. U is the level at which a charge gains an electron less that at which it loses one. It is given only at sites where every carrier is on or beside the defect, and the spin on the C changes in both steps with no bond between anions made or broken, so its mean needn't be the difference of the mean levels. A carrier counts as spread if under about half of it lies in a sphere of 15 atoms' volume. So small a cell can't hold a shallow, hydrogen-like state. A state with no unpaired electron is spin-restricted. Each method has its own state of each charge, which is the lowest that it found, except that one with a spread carrier has to be 0.7 eV lower to count, and one with a carrier trapped elsewhere 0.5 eV. Charges that weren't tried can be lower, as the film itself can trap further carriers. A bond is any contact within 0.45 Å of the covalent radii's sum that no third atom bridges at over 80°. Formation energies have the Fermi level at the method's own valence edge, and exchange atoms with graphite and Si. They leave out what the glass itself gained, where undoing the defect shows a gain. If the C held all the change, its formal valence would be the charge plus 4. An atom's spin or share is that in its Voronoi cell.", "charges_tried": ["+1", "0", "−1", "−2"], "site": "4 of 6", "place_angstrom": [1.89, 3.8, 1.45], "bonds_of_the_Si_that_was_there_in_r2scan": "O at 1.60, O at 1.61, O at 1.63, O at 1.66 Å", "the_host_cells_atoms_by_number_of_bonds_in_r2scan": {"Hf": {"5": 4, "6": 9, "7": 5}, "O": {"2": 37, "3": 33, "4": 2}, "Si": {"4": 18}}, "structure_before_relaxing_made_from_the_r2scan_host": {"lattice_angstrom": [[11.671, 0.136, -0.065], [0.136, 11.793, 0.113], [-0.066, 0.114, 11.023]], "positions_angstrom": {"Hf1": [11.41, 11.2, 8.56], "Hf2": [4.65, 9.94, 5.41], "Hf3": [6.62, 8.73, 2.95], "Hf4": [5.67, 0.86, 3.98], "Hf5": [9.27, 8.8, 1.05], "Hf6": [10.23, 3.2, 1.16], "Hf7": [3.83, 8.27, 1.97], "Hf8": [5.29, 6.45, 5.55], "Hf9": [5.61, 5.52, 9.22], "Hf10": [6.31, 8.98, 8.08], "Hf11": [10.28, 2.3, 8.36], "Hf12": [6.39, 11.01, 0.47], "Hf13": [8.24, 10.66, 5.15], "Hf14": [5.71, 2.35, 0.66], "Hf15": [7.97, 11.83, 8.65], "Hf16": [9.15, 7.39, 5.7], "Hf17": [7.79, 4.68, 6.71], "Hf18": [9.25, 2.15, 4.93], "O19": [7.54, 10.64, 6.95], "O20": [0.67, 1.09, 8.43], "O21": [11.48, 3.58, 7.49], "O22": [1.17, 6.86, 9.68], "O23": [1.81, 2.32, 6.34], "O24": [0.93, 4.69, 5.54], "O25": [10.71, 7.82, 8.32], "O26": [3.38, 10.98, 4.02], "O27": [9.76, 3.53, 10.1], "O28": [8.96, 8.13, 10.3], "O29": [9.8, 1.26, 1.34], "O30": [9.29, 5.88, 3.7], "O31": [0.27, 10.84, 6.74], "O32": [4.72, 10.29, 7.57], "O33": [9.98, 5.2, 1.3], "O34": [6.14, 0.87, 2.03], "O35": [3.28, 0.73, 7.89], "O36": [2.2, 9.01, 2.75], "O37": [5.1, 0.8, 10.74], "O38": [0.75, 9.47, 9.25], "O39": [7.55, 3.04, 0.27], "O40": [1.28, 7.79, 7.23], "O41": [2.63, 3.85, 2.88], "O42": [7.49, 4.55, 8.91], "O43": [5.82, 8.44, 6.19], "O44": [0.48, 3.04, 1.47], "O45": [7.77, 3.82, 4.8], "O46": [8.24, 8.19, 7.69], "O47": [6.71, 10.28, 9.63], "O48": [8.19, 11.91, 10.83], "O49": [2.85, 3.02, 0.34], "O50": [10.01, 11.86, 4.85], "O51": [3.21, 7.4, 0.32], "O52": [4.95, 3.49, 9.88], "O53": [6.02, 0.78, 8.04], "O54": [11.15, 2.63, 5.03], "O55": [9.58, 10.19, 8.83], "O56": [1.72, 5.28, 0.78], "O57": [2.62, 9.2, 5.48], "O58": [9.0, 2.96, 6.75], "O59": [11.02, 7.04, 5.2], "O60": [4.76, 8.36, 3.94], "O61": [8.16, 2.05, 8.95], "O62": [5.77, 5.23, 7.15], "O63": [3.35, 5.34, 9.81], "O64": [4.64, 2.51, 4.15], "O65": [10.49, 0.72, 9.95], "O66": [5.55, 7.44, 8.97], "O67": [5.17, 9.63, 1.46], "O68": [9.67, 0.57, 7.51], "O69": [6.45, 5.68, 0.0], "O70": [5.45, 6.95, 2.13], "O71": [7.2, 4.95, 2.42], "O72": [1.85, 6.92, 4.72], "O73": [10.32, 10.45, 0.78], "O74": [4.59, 5.15, 4.21], "O75": [0.56, 10.4, 4.23], "O76": [7.75, 9.99, 1.79], "O77": [9.26, 3.27, 3.03], "O78": [0.17, 5.55, 3.18], "O79": [9.28, 5.81, 6.89], "O80": [6.27, 10.54, 4.17], "O81": [7.31, 6.32, 5.37], "O82": [7.77, 7.42, 1.72], "O83": [2.49, 3.04, 8.75], "O84": [10.49, 7.73, 2.14], "O85": [10.0, 9.55, 5.61], "O86": [8.04, 8.71, 4.37], "O87": [7.51, 0.94, 4.7], "O88": [4.97, 3.69, 1.9], "O89": [4.8, 0.22, 5.76], "O90": [3.67, 6.99, 6.59], "Si91": [9.37, 8.56, 8.81], "Si92": [6.72, 6.18, 1.47], "Si93": [3.33, 3.66, 9.94], "Si94": [0.61, 7.98, 8.66], "Si95": [10.43, 6.18, 2.49], "Si96": [9.82, 11.92, 0.34], "Si97": [11.12, 10.73, 5.34], "Si98": [4.7, 0.16, 7.4], "Si99": [4.22, 3.85, 3.33], "Si100": [2.11, 9.98, 4.02], "Si101": [0.49, 3.26, 6.1], "Si102": [2.05, 1.76, 7.84], "Si103": [0.53, 5.99, 4.7], "Si104": [2.3, 6.34, 10.68], "Si105": [8.12, 3.38, 9.85], "Si106": [8.33, 4.56, 3.47], "Si107": [2.34, 7.66, 6.06], "C108": [1.89, 3.8, 1.45]}}, "gap_in_hse06_ev": 5.93, "gap_in_r2scan_ev": 4.77, "levels": [{"charges": "+1/0", "above_valence_edge_in_hse06_ev": 0.81, "below_conduction_edge_in_hse06_ev": 5.13, "above_valence_edge_in_r2scan_ev": 0.11, "notes_on_hse06": ["Here a carrier lies mainly on the film's atoms beyond the defect's first neighbours at charge +1, in a trap that the film has anyway or that the defect made."]}, {"charges": "0/−1", "above_valence_edge_in_hse06_ev": 4.42, "below_conduction_edge_in_hse06_ev": 1.52, "above_valence_edge_in_r2scan_ev": 3.52}, {"charges": "−1/−2", "above_valence_edge_in_hse06_ev": 3.85, "below_conduction_edge_in_hse06_ev": 2.09, "above_valence_edge_in_r2scan_ev": 3.04}, {"charges": "0/−2", "above_valence_edge_in_hse06_ev": 4.13, "below_conduction_edge_in_hse06_ev": 1.8, "above_valence_edge_in_r2scan_ev": 3.28}], "vertical_levels": [{"from_charge": "−1", "to_charge": "0", "above_valence_edge_in_hse06_ev": 0.05, "below_conduction_edge_in_hse06_ev": 5.88}, {"from_charge": "−1", "to_charge": "−2", "above_valence_edge_in_hse06_ev": 5.7, "below_conduction_edge_in_hse06_ev": 0.23}, {"from_charge": "−2", "to_charge": "−1", "above_valence_edge_in_hse06_ev": 2.01, "below_conduction_edge_in_hse06_ev": 3.92}], "u_by_charge_in_hse06_ev": {"−1": -0.57}, "states_in_hse06": [{"charge": "+1", "unpaired_electrons": 1, "carriers": "some trapped elsewhere in the film", "lowest_of_the_charges_tried_at_fermi_levels": "below 0.81 eV", "formation_energy_in_r2scan_ev": 5.05, "correction_included_in_hse06_ev": 0.15, "bonds_of_the_added_C": "O at 1.14, O at 1.17 Å", "atoms_with_most_spin": [{"atom": "O81", "spin": 0.72, "from_the_added_atom_angstrom": 7.2, "bonds": "Hf at 2.16, Hf at 2.29, Hf at 2.30 Å"}, {"atom": "O86", "spin": 0.21, "from_the_added_atom_angstrom": 7.8, "bonds": "Hf at 2.06, Hf at 2.07, Hf at 2.15 Å"}], "unpaired_electrons_tried_in_either_method": [1], "starts": {"HSE06": 3, "r²SCAN": 16}, "largest_force_ev_per_angstrom": 0.018, "relaxed_positions_of_atoms_that_moved_over_0.15_angstrom": {"Hf2": [4.63, 10.12, 5.31], "Hf4": [5.84, 1.03, 3.99], "Hf6": [10.41, 3.2, 1.09], "Hf7": [3.8, 8.13, 1.9], "Hf8": [5.12, 6.75, 5.42], "Hf9": [5.52, 5.88, 8.95], "Hf10": [6.39, 9.22, 7.95], "Hf11": [10.41, 2.28, 8.97], "Hf14": [4.97, 1.97, 0.81], "Hf16": [9.0, 7.39, 5.67], "Hf17": [7.36, 4.14, 6.61], "Hf18": [9.55, 1.99, 4.57], "O19": [7.67, 10.79, 6.89], "O20": [0.77, 1.01, 8.67], "O21": [11.12, 3.5, 7.65], "O22": [1.29, 6.75, 9.58], "O23": [1.76, 2.53, 6.75], "O24": [0.8, 4.76, 5.91], "O27": [9.15, 3.53, 10.52], "O29": [9.8, 1.32, 1.56], "O30": [9.28, 5.95, 3.53], "O32": [4.8, 10.51, 7.44], "O33": [10.43, 5.14, 1.34], "O34": [5.8, 0.54, 2.0], "O35": [3.42, 0.95, 7.93], "O37": [4.92, 0.57, 10.66], "O38": [0.66, 9.4, 9.47], "O39": [6.5, 2.87, -0.14], "O40": [1.24, 8.03, 7.31], "O41": [2.45, 2.71, 3.83], "O42": [7.1, 4.33, 8.71], "O43": [5.85, 8.61, 6.1], "O44": [0.27, 2.72, -0.16], "O45": [7.15, 4.5, 4.31], "O47": [6.82, 10.4, 9.56], "O49": [0.54, 2.63, 2.55], "O50": [10.16, 11.8, 4.93], "O51": [3.06, 7.05, 0.48], "O52": [2.91, 2.5, 11.79], "O53": [6.14, 0.93, 7.93], "O54": [11.32, 2.64, 5.11], "O56": [1.92, 4.68, 0.15], "O58": [8.65, 2.76, 6.04], "O59": [10.85, 6.96, 5.42], "O62": [5.8, 5.54, 6.87], "O63": [3.7, 5.56, 9.5], "O64": [5.79, 2.85, 5.38], "O65": [10.58, 0.6, 10.25], "O66": [5.54, 7.78, 8.87], "O67": [5.2, 9.45, 1.36], "O68": [9.86, 0.73, 7.82], "O69": [6.47, 5.89, -0.31], "O71": [7.41, 4.9, 1.84], "O72": [1.73, 6.97, 4.92], "O73": [10.26, 10.48, 1.1], "O78": [0.22, 5.54, 3.44], "O79": [8.55, 5.62, 6.4], "O81": [7.06, 7.01, 4.51], "O83": [2.35, 2.94, 9.29], "O86": [8.17, 8.81, 4.28], "O87": [7.75, 0.86, 4.26], "O88": [5.35, 2.85, 2.91], "O89": [4.77, 0.42, 5.63], "O90": [3.64, 7.15, 6.66], "Si92": [6.74, 6.24, 1.2], "Si93": [1.84, 3.22, 10.8], "Si95": [10.61, 6.18, 2.53], "Si96": [9.79, 11.92, 0.59], "Si97": [11.2, 10.61, 5.44], "Si98": [4.78, 0.37, 7.31], "Si99": [5.56, 3.88, 4.15], "Si101": [0.38, 3.29, 6.39], "Si102": [2.09, 1.82, 8.16], "Si103": [0.45, 6.0, 4.97], "Si104": [2.48, 6.09, 10.43], "Si105": [7.62, 3.28, 9.86], "Si106": [8.29, 4.71, 3.17], "Si107": [2.29, 7.81, 6.17], "C108": [1.51, 2.68, 3.2]}}, {"charge": "0", "unpaired_electrons": 0, "lowest_of_the_charges_tried_at_fermi_levels": "above 0.81 eV and below 4.13 eV", "formation_energy_in_r2scan_ev": 5.16, "bonds_of_the_added_C": "O at 1.14, O at 1.17 Å", "unpaired_electrons_tried_in_either_method": [0], "starts": {"HSE06": 1, "r²SCAN": 16}, "largest_force_ev_per_angstrom": 0.009, "relaxed_positions_of_atoms_that_moved_over_0.15_angstrom": {"Hf2": [4.63, 10.12, 5.34], "Hf3": [6.67, 8.6, 3.06], "Hf4": [5.85, 1.01, 4.0], "Hf6": [10.41, 3.18, 1.1], "Hf8": [5.22, 6.74, 5.34], "Hf9": [5.51, 5.9, 8.94], "Hf10": [6.38, 9.23, 7.96], "Hf11": [10.39, 2.28, 8.99], "Hf13": [8.37, 10.75, 5.08], "Hf14": [4.97, 1.96, 0.82], "Hf16": [8.88, 7.46, 5.57], "Hf17": [7.4, 4.18, 6.61], "Hf18": [9.55, 2.03, 4.59], "O19": [7.65, 10.81, 6.91], "O20": [0.75, 1.05, 8.66], "O21": [11.08, 3.54, 7.69], "O23": [1.73, 2.63, 6.79], "O24": [0.69, 4.87, 5.99], "O27": [9.14, 3.51, 10.53], "O29": [9.79, 1.3, 1.57], "O30": [9.25, 5.95, 3.5], "O31": [0.36, 10.82, 6.88], "O32": [4.77, 10.52, 7.47], "O33": [10.45, 5.12, 1.33], "O34": [5.81, 0.53, 2.0], "O35": [3.39, 0.98, 7.9], "O37": [4.89, 0.57, 10.67], "O38": [0.68, 9.41, 9.46], "O39": [6.48, 2.87, -0.15], "O40": [1.3, 8.0, 7.34], "O41": [2.41, 2.91, 3.87], "O42": [7.12, 4.36, 8.73], "O43": [5.84, 8.65, 6.13], "O44": [0.28, 2.73, -0.13], "O45": [7.16, 4.4, 4.32], "O47": [6.81, 10.42, 9.56], "O49": [0.52, 2.61, 2.58], "O50": [10.21, 11.85, 4.94], "O51": [3.06, 7.07, 0.49], "O52": [2.91, 2.51, 11.82], "O53": [6.1, 0.94, 7.96], "O54": [11.31, 2.72, 5.14], "O56": [1.94, 4.69, 0.17], "O58": [8.66, 2.75, 6.07], "O59": [10.77, 7.06, 5.33], "O62": [5.82, 5.54, 6.88], "O63": [3.68, 5.58, 9.49], "O64": [5.76, 2.8, 5.39], "O65": [10.59, 0.61, 10.27], "O66": [5.54, 7.79, 8.88], "O67": [5.16, 9.46, 1.34], "O68": [9.85, 0.74, 7.83], "O69": [6.43, 5.88, -0.29], "O71": [7.37, 4.88, 1.85], "O72": [1.69, 7.0, 4.92], "O73": [10.25, 10.47, 1.09], "O75": [0.56, 10.27, 4.31], "O78": [0.19, 5.53, 3.46], "O79": [8.55, 5.66, 6.35], "O81": [7.03, 7.06, 4.49], "O83": [2.36, 2.95, 9.33], "O84": [10.61, 7.68, 2.05], "O85": [10.01, 9.59, 5.8], "O86": [8.39, 9.0, 4.11], "O87": [7.77, 0.89, 4.25], "O88": [5.34, 2.81, 2.92], "O89": [4.76, 0.41, 5.65], "Si92": [6.7, 6.24, 1.22], "Si93": [1.84, 3.23, 10.83], "Si95": [10.6, 6.17, 2.52], "Si96": [9.78, 11.91, 0.59], "Si97": [11.21, 10.64, 5.49], "Si98": [4.76, 0.38, 7.32], "Si99": [5.56, 3.84, 4.17], "Si101": [0.34, 3.37, 6.43], "Si102": [2.07, 1.87, 8.16], "Si103": [0.38, 6.07, 4.98], "Si104": [2.48, 6.11, 10.44], "Si105": [7.61, 3.29, 9.86], "Si106": [8.26, 4.71, 3.17], "Si107": [2.33, 7.78, 6.17], "C108": [1.48, 2.77, 3.24]}}, {"charge": "−1", "unpaired_electrons": 1, "carriers": "on or beside the defect", "formation_energy_in_r2scan_ev": 8.68, "correction_included_in_hse06_ev": 0.11, "bonds_of_the_added_C": "O at 1.21, O at 1.27 Å", "atoms_with_most_spin": [{"atom": "C108", "spin": 0.66}, {"atom": "O49", "spin": 0.15, "from_the_added_atom_angstrom": 1.2, "bonds": "C at 1.21, Hf at 2.22 Å"}, {"atom": "O41", "spin": 0.14, "from_the_added_atom_angstrom": 1.3, "bonds": "C at 1.27, Si at 1.75 Å"}], "unpaired_electrons_tried_in_either_method": [1], "starts": {"HSE06": 1, "r²SCAN": 25}, "largest_force_ev_per_angstrom": 0.027, "relaxed_positions_of_atoms_that_moved_over_0.15_angstrom": {"Hf3": [6.64, 8.56, 3.05], "Hf4": [5.44, 0.86, 3.89], "Hf6": [10.52, 3.11, 1.26], "Hf8": [5.29, 6.61, 5.28], "Hf9": [5.61, 5.81, 9.07], "Hf10": [6.51, 9.17, 7.95], "Hf11": [10.39, 2.27, 9.1], "Hf12": [6.37, 10.83, 0.47], "Hf13": [8.23, 10.8, 5.03], "Hf14": [4.91, 1.86, 0.66], "Hf16": [9.01, 7.55, 5.53], "Hf17": [7.61, 4.4, 6.72], "Hf18": [9.08, 2.2, 4.8], "O19": [7.7, 10.81, 6.91], "O20": [0.78, 1.02, 8.66], "O21": [11.06, 3.55, 7.79], "O22": [1.34, 6.82, 9.64], "O23": [1.54, 2.5, 6.62], "O24": [0.63, 4.87, 6.01], "O25": [10.84, 7.78, 8.39], "O26": [3.47, 11.19, 3.98], "O27": [9.18, 3.5, 10.67], "O29": [9.87, 1.22, 1.52], "O30": [9.31, 5.88, 3.55], "O33": [10.51, 5.08, 1.34], "O34": [5.78, 0.47, 1.88], "O35": [3.35, 0.93, 7.78], "O36": [2.25, 9.22, 2.71], "O37": [4.87, 0.41, 10.55], "O38": [0.8, 9.47, 9.39], "O39": [6.45, 2.86, -0.15], "O40": [1.44, 8.0, 7.33], "O41": [2.53, 3.58, 3.56], "O42": [7.28, 4.4, 8.85], "O43": [6.15, 8.63, 6.05], "O44": [0.26, 2.68, -0.22], "O45": [7.63, 4.02, 4.66], "O46": [8.43, 8.24, 7.56], "O47": [6.9, 10.33, 9.55], "O49": [0.67, 2.8, 2.59], "O50": [9.99, 12.04, 4.9], "O51": [3.02, 6.99, 0.62], "O52": [2.87, 2.38, 11.54], "O54": [10.9, 2.88, 5.22], "O56": [1.94, 4.63, 0.07], "O57": [2.53, 9.43, 5.39], "O58": [8.41, 2.61, 6.56], "O59": [10.91, 7.2, 5.3], "O61": [8.25, 2.06, 9.1], "O62": [5.85, 5.49, 6.92], "O63": [3.73, 5.65, 9.51], "O64": [4.65, 2.44, 5.0], "O65": [10.63, 0.5, 10.25], "O66": [5.78, 7.68, 8.91], "O67": [5.14, 9.4, 1.34], "O68": [9.85, 0.75, 7.88], "O71": [7.21, 4.83, 2.16], "O72": [1.84, 6.92, 4.97], "O73": [10.25, 10.36, 1.08], "O75": [0.6, 10.71, 4.2], "O76": [7.67, 9.8, 1.72], "O78": [0.26, 5.6, 3.46], "O79": [8.83, 5.8, 6.48], "O81": [7.06, 6.87, 4.47], "O83": [2.3, 3.01, 9.09], "O85": [10.03, 9.73, 5.56], "O86": [8.32, 8.96, 4.11], "O87": [7.4, 0.94, 4.34], "O88": [4.86, 2.72, 2.61], "O89": [4.92, 0.1, 5.76], "O90": [3.9, 7.62, 6.43], "Si93": [1.8, 3.19, 10.64], "Si94": [0.72, 8.0, 8.77], "Si95": [10.63, 6.13, 2.53], "Si96": [9.82, 11.82, 0.57], "Si97": [11.14, 10.9, 5.34], "Si99": [4.24, 3.51, 3.9], "Si100": [2.14, 10.25, 3.95], "Si101": [0.16, 3.38, 6.43], "Si102": [2.03, 1.83, 8.01], "Si103": [0.45, 6.09, 4.99], "Si104": [2.51, 6.1, 10.47], "Si105": [7.68, 3.28, 9.99], "Si106": [8.3, 4.62, 3.32], "Si107": [2.38, 7.93, 6.08], "C108": [1.79, 2.69, 3.03]}}, {"charge": "−2", "unpaired_electrons": 0, "carriers": "on or beside the defect", "lowest_of_the_charges_tried_at_fermi_levels": "above 4.13 eV", "formation_energy_in_r2scan_ev": 11.73, "correction_included_in_hse06_ev": 0.61, "bonds_of_the_added_C": "O at 1.29, O at 1.35 Å", "unpaired_electrons_tried_in_either_method": [0, 2], "starts": {"HSE06": 1, "r²SCAN": 36}, "largest_force_ev_per_angstrom": 0.013, "relaxed_positions_of_atoms_that_moved_over_0.15_angstrom": {"Hf3": [6.65, 8.55, 3.06], "Hf4": [5.37, 0.86, 3.87], "Hf6": [10.69, 3.08, 1.37], "Hf8": [5.27, 6.55, 5.25], "Hf9": [5.64, 5.81, 9.06], "Hf10": [6.53, 9.17, 7.95], "Hf11": [10.42, 2.3, 9.15], "Hf12": [6.39, 10.84, 0.47], "Hf13": [8.22, 10.79, 5.01], "Hf14": [4.96, 1.88, 0.66], "Hf16": [9.0, 7.52, 5.52], "Hf17": [7.61, 4.37, 6.73], "Hf18": [9.04, 2.18, 4.79], "O19": [7.71, 10.81, 6.9], "O20": [0.83, 1.01, 8.67], "O21": [11.05, 3.54, 7.79], "O22": [1.39, 6.85, 9.6], "O23": [1.51, 2.47, 6.59], "O24": [0.62, 4.85, 6.01], "O25": [10.86, 7.79, 8.4], "O26": [3.53, 11.15, 3.98], "O27": [9.26, 3.49, 10.66], "O29": [9.91, 1.22, 1.52], "O30": [9.31, 5.88, 3.55], "O33": [10.49, 5.07, 1.34], "O34": [5.79, 0.45, 1.88], "O35": [3.38, 0.95, 7.76], "O36": [2.27, 9.24, 2.7], "O37": [4.92, 0.42, 10.54], "O39": [6.51, 2.87, -0.13], "O40": [1.44, 8.03, 7.3], "O41": [2.5, 3.56, 3.43], "O42": [7.32, 4.41, 8.86], "O43": [6.15, 8.61, 6.06], "O44": [0.31, 2.68, -0.26], "O45": [7.64, 4.02, 4.66], "O46": [8.45, 8.23, 7.55], "O47": [6.92, 10.33, 9.55], "O49": [0.69, 2.78, 2.55], "O50": [9.99, 12.04, 4.87], "O51": [3.04, 7.01, 0.6], "O52": [2.96, 2.42, 11.42], "O54": [10.84, 2.89, 5.24], "O56": [1.95, 4.65, 0.02], "O57": [2.55, 9.43, 5.38], "O58": [8.34, 2.56, 6.55], "O59": [10.9, 7.19, 5.31], "O61": [8.27, 2.06, 9.1], "O62": [5.85, 5.46, 6.92], "O63": [3.77, 5.66, 9.5], "O64": [4.56, 2.41, 4.97], "O65": [10.66, 0.5, 10.26], "O66": [5.82, 7.67, 8.91], "O67": [5.15, 9.39, 1.34], "O68": [9.87, 0.76, 7.89], "O71": [7.22, 4.82, 2.16], "O72": [1.83, 6.92, 4.96], "O73": [10.26, 10.36, 1.08], "O74": [4.5, 5.0, 4.27], "O75": [0.63, 10.71, 4.19], "O76": [7.68, 9.8, 1.73], "O78": [0.25, 5.62, 3.46], "O79": [8.83, 5.78, 6.48], "O81": [7.05, 6.85, 4.46], "O83": [2.29, 3.06, 9.02], "O84": [10.59, 7.64, 2.05], "O85": [10.04, 9.73, 5.54], "O86": [8.32, 8.94, 4.12], "O87": [7.37, 0.92, 4.32], "O88": [4.89, 2.71, 2.61], "O89": [4.95, 0.08, 5.76], "O90": [3.89, 7.58, 6.42], "Si91": [9.51, 8.58, 8.76], "Si93": [1.84, 3.21, 10.59], "Si94": [0.74, 8.02, 8.75], "Si95": [10.62, 6.12, 2.52], "Si96": [9.85, 11.82, 0.58], "Si97": [11.15, 10.91, 5.31], "Si99": [4.12, 3.48, 3.86], "Si100": [2.17, 10.26, 3.94], "Si101": [0.14, 3.36, 6.42], "Si102": [2.04, 1.84, 7.98], "Si103": [0.44, 6.07, 4.98], "Si104": [2.53, 6.11, 10.45], "Si105": [7.75, 3.29, 10.02], "Si106": [8.31, 4.6, 3.31], "Si107": [2.39, 7.93, 6.06], "C108": [1.83, 2.45, 3.06]}}]}